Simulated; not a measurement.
{"formula": "Ba3V2O8", "space_group": "R-3m", "property": "point defect", "of": {"defect": "Mo on V's site"}, "method": {"name": "HSE06 supercell at one k-point, with the atoms held where r²SCAN left them after a search in PBEsol, and corrected for its size", "program": "VASP 6.6.1, with our DFT code for the band gap and the permittivities, and pydefect 0.10.1 for the correction", "known_error": "Twenty donors' levels were 0.13 eV from measured ones on average, but the eight deeper than 0.1 eV were 0.3 off and the worst 1.2."}, "notes": ["Charges from +1 to −1 were calculated, in a supercell of 52 atoms whose images lie 9.8 Å apart. There, at one mean-value k-point, away from Γ, VASP relaxed nine defect structures with PBEsol, and then, with r²SCAN, the best at each charge that the defect held. A relaxation stops, often at its first step in the second functional, once it is predicted to gain under 4 meV more in the first or 8 meV in the second, and that gain is counted. One that runs out of steps may have up to 50 meV left. The size correction (after Kumagai and Oba) uses a static permittivity of 10 to 24 by axis.", "Where Mo has a partly filled d or f shell, its levels are less sure, since its structures and spins are r²SCAN's, and a hybrid too can misplace such a shell.", "Only the nearest neighbours are listed, so longer bonds may be left out.", "In such a compound of V, HSE06's gap may be too wide as well as too narrow, and the levels' depths err with it.", "The remaining notes are on the crystal's structure and ground state.", "In our tests on thirteen oxides of pentavalent V, the gap in r²SCAN was from 13% narrower than the measured one to 30% wider, and more often wider."], "values": {"host_band_gap_eV": 5.38, "stable_charges": [1, 0], "transition_levels": [{"charges": "+1/0", "above_valence_band_eV": 4.36, "below_conduction_band_eV": 1.02}]}, "structure": {"cell": {"a": 5.79, "c": 21.344}, "sites": [["Ba", "3a", 0, 0, 0], ["Ba", "6c", 0, 0, 0.2051], ["V", "6c", 0, 0, 0.4072], ["O", "6c", 0, 0, 0.3276], ["O", "18h", 0.161, 0.839, 0.5657]], "relaxed_in": "r²SCAN", "starting_structure": "a measured one from the Crystallography Open Database"}, "ground_state": {"method": "r²SCAN", "program": "our DFT code", "energy_above_hull_meV_per_atom": 0, "magnetic_order": "none"}, "notes_on_the_results": {"notes": ["VASP then ran HSE06 on two of the defect's structures and on the perfect cell, with the atoms held. Those are the states that were stable in r²SCAN or might become so, and the hybrid hasn't tested any other charge. The valence-band top is the perfect cell's highest level, moved by r²SCAN's step from its k-point to the true top, and the gap of 5.4 eV is HSE06's by our DFT code.", "As the Fermi level rises through the gap, the defect's charge goes from +1 to 0. (+1/0) lies 4.36 eV above the valence-band top and 1.02 eV below the conduction-band bottom. No negative state was found to be stable in the gap.", "Counting from the valence-band top, the study from r²SCAN's energies, in the same gap, has (+1/0) at 4.44 eV.", "At a charge of +1, it has 4 O at 1.76 Å, where V had 4 O at 1.71 Å. At a charge of 0, with one unpaired electron and 80% of the atoms' spin on one Mo, it has 4 O at 1.81 to 1.84 Å, where V had 4 O at 1.71 Å."]}, "run_times": {"this_property": ["Our DFT code, r²SCAN single point (13 atoms, 4×4×4 k-mesh): 16 s on 4 vCPUs (Intel Xeon Platinum 8488C).", "Our DFT code, HSE06 single point with band energies (13 atoms, 25 k-points, bands at 3 k-points): 24 s on 16 vCPUs (AMD EPYC).", "Our DFT code, r²SCAN single point with band energies (13 atoms, 108 k-points, bands at 4 k-points): 6 s on 4 vCPUs (AMD EPYC).", "Our DFT code, r²SCAN DFPT Γ-point phonons, permittivity and Born charges with their ground state (13 atoms, 4×4×4 k-mesh, 4×4×4 k-mesh for the density and further k-points of its own for the field's response): 41 s on 4 vCPUs (AMD EPYC 9R45).", "pydefect, finite-size charge corrections, 10 runs: 2 to 3 s each on 4 vCPUs, summing to 22 s.", "Its runs, timed or not, include those on the perfect crystal, and the semilocal search for the defect's structures."]}}